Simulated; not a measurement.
{"fragment": "C2H4", "formula": "C2H4", "face": "hexagonal MoSi₂(10-11)", "about": "Part of a network of reactions for the thermal atomic layer deposition of MoSi2 on itself. The slab was cut from the crystal at rev-vdW-DF2's lattice (a = 4.612, c = 6.600 Å), and is 6.8 Å thick, with its lowest 45% of atoms held and Si outermost. In rev-vdW-DF2 it had the lowest surface energy, by only 0.7%, of 24 endings of 6 low-index faces that aren't polar, each in its smallest cell, at chemical potentials midway between those of the film's equilibria with its two neighbouring solids. In rev-vdW-DF2's tests of this slab with Cl, CO and an adatom, a finer k-mesh than the energies' moved an energy of adsorption by up to 0.02 eV (1.5%), a wider cell (where the site was the same) by 0.02 eV (1.3%), and more held layers by 0.03 eV (2.0%), where the percentages are of those energies' mean size. The solid MoSi2 of a cycle's reactions is the usual form, against which this one's static energy is +0.028 eV an atom in rev-vdW-DF2. The film is taken to be this form of the crystal, though it may grow in another, or be amorphous.", "method": "Plane-wave PAW DFT. rev-vdW-DF2 made the structures and vibrations, from starts that learned potentials proposed, and r²SCAN+rVV10, optB88-vdW and RPBE are single points on those structures. optB88-vdW is close kin to rev-vdW-DF2, so their agreement shows little, and RPBE has no dispersion, so it binds large fragments too weakly. A star marks what is adsorbed. Each fragment is alone in its cell on a clean face, where a film that grows is crowded and rough. Energies are electronic, with no zero-point energy unless they say so. The slab is Mo18Si42, with its lowest 27 atoms held, in a cell of 1.07 nm² by 22.5 Å, with a dipole correction. Its k-mesh is 2×2 shifted for structures and 3×3 for energies, which are extrapolated from a Gaussian smearing of 0.2 eV. Each energy had a search for lower electronic states. rev-vdW-DF2's also tested for a magnet, and the other methods have spin only where it found one. Free molecules and solids were relaxed in rev-vdW-DF2 too, in cells and meshes of their own, and each method has one cutoff for them and the slab. Atoms count as bonded within 1.22 times the sum of their covalent radii plus 0.1 Å, and hollows of different stacking aren't told apart. Wavenumbers are with the slab held still, so by the reduced mass the stretch of a bond to one of its atoms is too low, by up to about half where that atom is much the lighter.", "search": "The learned potential PET-MAD relaxed 40 starts, which were made by docking it at random sites. It then tried 16 changes to the lowest. Another learned potential relaxed 96 more starts. DFT relaxed 4 of the proposed structures.", "known_errors": ["Against 9 binding energies of H, O and small molecules on Ru, Rh and Ir, derived from measurements, the mean absolute error was 0.33 eV (29% of the mean size) in rev-vdW-DF2, 0.49 (43%) in r²SCAN+rVV10, 0.33 (29%) in optB88-vdW and 0.29 (25%) in RPBE. In rev-vdW-DF2, all of them were too strong. RPBE's error is mostly that of NH₃ and two alkanes, which it binds too weakly or not at all. In rev-vdW-DF2, 7 differences between them of over 0.2 eV (0.61 on average) were 25% off, and 100% had the right sign. So rev-vdW-DF2 missed our pass mark (0.2 eV and 25%, with differences under 50% off and 85% right in sign). Trends between faces are barely tested. No measured case had a halogen, a precursor or a large ligand, or was on Mo or a compound.", "A random 75 early fragments were searched again, about three times as hard and from another seed. In rev-vdW-DF2 that found a state over 0.1 eV lower (3% of a mean formation energy) in 6 of them, by at most 0.8 eV. The larger ones among them had had about 50 to 65 starts on PET-MAD, where later ones have 112."], "adsorption_energy_eV": {"reaction": "C2H4(g) → C2H4*", "rev-vdW-DF2": -1.44, "r²SCAN+rVV10": -1.69, "optB88-vdW": -1.39, "RPBE": -0.89, "range": "0.80 eV, 59% of their mean size (0.30 eV without RPBE)", "signs": "agree"}, "formation_energy_eV": {"reaction": "2 CH4(g) → C2H4* + 2 H2(g)", "rev-vdW-DF2": 0.91, "r²SCAN+rVV10": 0.93, "optB88-vdW": 0.93, "RPBE": 1.53, "range": "0.62 eV, 58% of their mean size (0.02 eV without RPBE)", "signs": "agree"}, "desorption": {"about": "Whole, by detailed balance with an ideal gas, assuming that every collision sticks with no barrier, on 15 sites a nm². It may react sooner. The adsorbate's atoms vibrate harmonically on a rigid slab, with imaginary modes and those under 50 cm⁻¹ raised to that, which understates the entropy of what is loosely bound.", "°C": [200, 300, 400], "rev-vdW-DF2_zero_point_change_on_adsorbing_eV": 0.07, "free_energy_of_adsorption_at_10_Pa_eV": {"rev-vdW-DF2": [-0.17, 0.09, 0.34], "r²SCAN+rVV10": [-0.42, -0.16, 0.09], "optB88-vdW": [-0.12, 0.14, 0.39], "RPBE": [0.38, 0.64, 0.89]}, "log10_rate_constant_per_s": {"rev-vdW-DF2": [2.4, 4.9, 6.7], "r²SCAN+rVV10": [-0.2, 2.7, 4.8], "optB88-vdW": [2.9, 5.4, 7.1], "RPBE": [8.2, 9.8, 10.8], "range": [8.4, 7.1, 6.0], "range_without_RPBE": [3.1, 2.7, 2.3]}}, "in_rev-vdW-DF2": {"bonded": "C to 1 Si (×2)", "bonds_to_the_slab_Å": {"C1–Si(s)": [1.91], "C4–Si(s)": [1.93]}, "own_bonds_Å": {"C1–H2": 1.1, "C1–H3": 1.1, "C1–C4": 1.54, "C4–H5": 1.1, "C4–H6": 1.1}, "bader_charge_e": -1.15, "bader_charges_e": {"C1": -0.65, "H2": 0.03, "H3": 0.03, "C4": -0.61, "H5": 0.02, "H6": 0.03}, "work_function_eV": {"clean": 5.07, "with_it": 4.57}, "largest_move_of_a_slab_atom_Å": 0.29, "wavenumbers_cm-1": "116 136 242 482 537 638 716 958 990 1035 1148 1197 1376 1388 2930 2943 2977 3001", "poses_and_their_eV_above_it_on_the_structures_mesh": [["C to 1 Si (×2)", 0.0], ["C to 1 Si (×2)", 0.22], ["C to 1 Si; C to 1 Mo and 1 Si; H to 1 Mo", 0.37]], "structure_Å": "C1 0.00 0.00 1.69; H2 -0.82 -0.72 1.87; H3 -0.09 0.81 2.43; C4 1.37 -0.70 1.74; H5 2.16 -0.01 2.07; H6 1.37 -1.57 2.41; Si(s) -0.27 0.72 -0.07; Si(s) 1.85 -1.30 -0.04"}, "run_times": ["a search for a fragment's poses with the learned potential PET-MAD (66 atoms): 120 s on 16 vCPUs (AMD EPYC).", "relaxations with a learned potential, and not DFT (66 atoms): 16 s on one shared H100.", "rev-vdW-DF2 relaxation of a slab, 5 runs (60 to 66 atoms): 35 to 140 s each on 16 vCPUs (AMD EPYC, Intel Xeon).", "rev-vdW-DF2 single point on a slab, with a search for lower electronic states, 3 runs (60 to 66 atoms): 17 to 208 s each on 16 vCPUs (AMD EPYC, Intel Xeon).", "r²SCAN+rVV10 single point on a slab, with a search for lower electronic states, 2 runs (60 to 66 atoms): 61 to 152 s each on 16 vCPUs (AMD EPYC, Intel Xeon).", "optB88-vdW single point on a slab, with a search for lower electronic states, 2 runs (60 to 66 atoms): 23 to 101 s each on 16 vCPUs (AMD EPYC, Intel Xeon).", "RPBE single point on a slab, with a search for lower electronic states, 2 runs (60 to 66 atoms): 34 to 43 s each on 16 vCPUs (Intel Xeon).", "rev-vdW-DF2 force constants of an adsorbate by finite differences in the DFT code (66 atoms): 427 s on 16 vCPUs (AMD EPYC)."]}